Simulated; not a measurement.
{"formula": "Ta3V2Ru", "space_group": "P4/mmm", "property": "electric field gradients and quadrupole couplings", "method": {"name": "r²SCAN", "program": "dft", "known_error": "In our tests on 74 crystals, 83 quadrupole couplings of various elements lay typically 10% from the measured ones, and within 25% four times in five, though small ones can be far off."}, "notes": ["The gradients are for atoms at rest. Vzz is the tensor's principal value of largest size. A coupling is the size of eQVzz/h, for the isotope's tabulated quadrupole moment Q (Stone, IAEA, INDC(NDS)-0833, 2021). A site's number counts its element's sites in the structure's order.", "Spin–orbit coupling is left out, which can move the gradients at and beside Ta. In our tests it moved some heavy elements' by next to nothing, and Bi's in Bi₂Se₃ by over half."], "caution": "Some of these results are doubtful; see the notes after them.", "structure": {"cell": {"a": 3.135, "c": 9.528}, "sites": [["Ta", "1a", 0, 0, 0], ["Ta", "2g", 0, 0, 0.3311], ["V", "2h", 0.5, 0.5, 0.1664], ["Ru", "1d", 0.5, 0.5, 0.5]], "relaxed_in": "r²SCAN", "starting_structure": "a calculated one from the Alexandria database"}, "values": {"sites": {"Ta1": {"Vzz_1e21_V_per_m2": -1.62, "asymmetry": 0.0, "isotope": "181Ta", "quadrupole_coupling_size_MHz": 124, "highest_NQR_line_MHz": 26.5}, "Ta2": {"Vzz_1e21_V_per_m2": -0.55, "asymmetry": 0.0, "isotope": "181Ta", "quadrupole_coupling_size_MHz": 42.1, "highest_NQR_line_MHz": 9.01}, "V": {"Vzz_1e21_V_per_m2": 2.13, "asymmetry": 0.0, "Vzz_axis": "along c", "isotope": "51V", "quadrupole_coupling_size_MHz": 2.68, "highest_NQR_line_MHz": 0.574}, "Ru": {"Vzz_1e21_V_per_m2": -5.28, "asymmetry": 0.0, "isotope": "101Ru", "quadrupole_coupling_size_MHz": 58.8, "highest_NQR_line_MHz": 17.6}}}, "ground_state": {"method": "r²SCAN", "program": "dft", "energy_above_hull_meV_per_atom": 56, "magnetic_order": "none"}, "notes_on_the_results": {"notes": ["By Löwdin's projections, V's d orbitals hold 3.99 electrons, and dxy + dx²−y² − (dxz + dyz)/2 − dz² is 0.00, with z along the axis of Vzz. These counts move charge from anions to cations, so they compare only between sites with like neighbours, and to about 0.03 electron. A positive imbalance makes Vzz more positive, but uneven p orbitals, which aren't counted, often outweigh it.", "At Ta1, Ta2 and Ru, a coarser mesh of k-points may change the gradient by up to a quarter, or by 0.04 × 10²¹ V/m² where it is small."]}, "run_times": {"this_property": ["r²SCAN single point with electric field gradients (6 atoms, 4,056 k-points): 9 s on 16 vCPUs (AMD EPYC).", "r²SCAN single point with electric field gradients (6 atoms, 1,960 k-points): 18 s on 4 vCPUs (AMD EPYC).", "r²SCAN single point (6 atoms, 968 k-points): 14 s on 4 vCPUs (AMD EPYC).", "Together these used 4.5 vCPU-minutes."]}}